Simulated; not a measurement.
{"formula": "CrAl3", "space_group": "Pm-3m", "property": "electric field gradients and quadrupole couplings", "method": {"name": "r²SCAN", "program": "dft", "known_error": "In our tests on 74 crystals, none a known magnet or with a U, 83 quadrupole couplings lay typically 10% from the measured ones, but small ones can be far off, and in four salts with nearly degenerate d orbitals Fe's Mössbauer splittings were mostly 1.6 to 3 times too large."}, "notes": ["The gradients are for atoms at rest. Vzz is the tensor's principal value of largest size. A coupling is the size of eQVzz/h, for the isotope's tabulated quadrupole moment Q (Stone, IAEA, INDC(NDS)-0833, 2021).", "The gradients are those of the magnetic state, whose order, uneven filling of the orbitals or slight distortion can give a site a gradient or an asymmetry that the structure's symmetry forbids. Where it makes a site's atoms differ, the largest is given. An NQR line leaves out the hyperfine field of that order, which would split it.", "The remaining notes are on the crystal's structure and ground state.", "r²SCAN puts the magnetic metals Cr, Fe and Co too low in energy beside many of their compounds, so one that has been made can seem unstable, most of all where that element is among its competing phases.", "r²SCAN can give a metal moments that are too large, or that the real one lacks, and can choose the wrong order."], "caution": "The crystal's structure or ground state is in some doubt; see the notes after the results.", "values": {"sites": {"Cr": {"Vzz_1e21_V_per_m2": 0.0}, "Al": {"Vzz_1e21_V_per_m2": 1.25, "asymmetry": 0.0, "Vzz_axis": "along ⟨100⟩", "isotope": "27Al", "quadrupole_coupling_size_MHz": 4.43, "highest_NQR_line_MHz": 1.33}}}, "structure": {"cell": {"a": 3.895}, "sites": [["Cr", "1a", 0, 0, 0], ["Al", "3c", 0, 0.5, 0.5]], "relaxed_in": "r²SCAN", "starting_structure": "a calculated one from the Open Quantum Materials Database"}, "ground_state": {"method": "r²SCAN", "program": "dft", "energy_above_hull_meV_per_atom": 35, "magnetic_order": "ferromagnetic"}, "notes_on_the_results": {"notes": ["Among the atoms of Al, Vzz lies along 3 different directions.", "By Löwdin's projections, Al's p orbital along the axis of Vzz holds 0.67 electrons, and the two across it 0.79 each on average. These counts move charge from anions to cations, so they compare only between sites with like neighbours, and to about 0.03 electron. In our tests an imbalance of under 0.2 electron followed the gradient poorly.", "The remaining notes are on the crystal's structure and ground state.", "The crystal lies 35 meV per atom above another structure of this formula, one from the Materials Project in space group I4/mmm."]}, "run_times": {"this_property": ["r²SCAN single point with electric field gradients (4 atoms, 16,000 k-points, spin-polarised): 17 s on 16 vCPUs (Intel Xeon).", "r²SCAN single point with electric field gradients (4 atoms, 6,912 k-points, spin-polarised): 18 s on 4 vCPUs (Intel Xeon).", "r²SCAN single point (4 atoms, 3,456 k-points, spin-polarised): 17 s on 4 vCPUs (Intel Xeon).", "Together these used 6.9 vCPU-minutes."]}}